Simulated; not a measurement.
{"formula": "BaSO4", "space_group": "Pnma", "property": "the elastic constants, and the bulk, shear and Young's moduli, in a hybrid", "method": {"name": "small strains in a hybrid, starting from the crystal as relaxed in PBE0", "program": "dft", "run_in": "PBE0", "as_run": ["The DFT code strained the relaxed crystal in PBE0. Its stresses are corrected for a coarse k-mesh by runs of r²SCAN."], "in_general": "The crystal is strained slightly along each independent direction, in the hybrid that relaxed it and its own magnetic order. Each cell's atoms are relaxed on a coarse k-mesh, and r²SCAN's change of stress on a fine one corrects for that, except in a magnetic or correlated insulator, or where a strain nearly closes r²SCAN's gap. The moduli are Hill's means at 0 K. The DFT code relaxes the crystal and each strained cell's atoms, and gives the stresses. Our own scripts combine them and fit the constants."}, "notes": ["The DFT code strained the relaxed crystal in PBE0. Its stresses are corrected for a coarse k-mesh by runs of r²SCAN."], "caution": "Some of these results are doubtful; see the notes after them.", "values": {"bulk_modulus_in_GPa": 54, "shear_modulus_in_GPa": 16, "Young's_modulus_in_GPa": 44}, "structure": {"cell": {"a": 8.904, "b": 5.505, "c": 7.194}, "sites": [["Ba", "4c", 0.1855, 0.25, 0.1567], ["S", "4c", 0.0621, 0.25, 0.6896], ["O", "4c", 0.1819, 0.25, 0.5487], ["O", "4c", 0.4122, 0.25, 0.893], ["O", "8d", 0.0799, 0.0319, 0.8094]], "relaxed_in": "PBE0", "starting_structure": "a measured one from the Crystallography Open Database"}, "notes_on_the_results": {"notes": ["Elastic constants in GPa (atoms relaxed under strains of about 1%, x along a and y in the plane of a and b): C₁₁ = 89.0, C₁₂ = 44.6, C₁₃ = 35.0, C₂₂ = 73.7, C₂₃ = 31.5, C₃₃ = 101, C₄₄ = 4.1, C₅₅ = 27.3, C₆₆ = 19.7.", "A polycrystal, by Hill's mean: bulk modulus 53.7 GPa, shear modulus 16.2 GPa, Young's modulus 44.1 GPa, Poisson's ratio 0.36. The crystal is so anisotropic that the mean is only a rough guide, since Reuss's and Voigt's bounds put the shear modulus between 11.9 and 20.4 GPa.", "Held at the hybrid's lattice and not its own, and with its atoms relaxed, r²SCAN gives a bulk modulus of 55.0 GPa and a shear modulus of 18.6 GPa."]}, "run_times": {"this_calculation": ["r²SCAN relaxation in a fixed cell for the elastic constants, 7 runs (24 atoms, 48 k-points): from 31 s (7 steps) to 74 s (6 steps) on 16 vCPUs, summing to 5.6 min.", "PBE0 relaxation in a fixed cell for the elastic constants, 6 runs (24 atoms, 12 k-points): from 2.4 min (4 steps) to 5.9 min (7 steps) on 16 vCPUs (AMD EPYC), summing to 19 min.", "r²SCAN single point for the elastic constants, 12 runs (24 atoms): from 4 s (12 k-points) to 13 s (48 k-points) on 4 vCPUs (AMD EPYC), summing to 1.7 min.", "Together these used 6.8 vCPU-hours."]}}